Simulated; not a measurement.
{"fragment": "Ti(NH3)CpCl3", "formula": "TiC5H8NCl3", "abbreviations": {"Cp": "cyclopentadienyl, C5H5"}, "face": "TiN(100)", "about": "Part of a network of reactions for the thermal atomic layer deposition of TiN on itself. The slab was cut from the crystal at rev-vdW-DF2's lattice (a = 4.230 Å), and is 6.4 Å thick, with its lowest 50% of atoms held and N and Ti outermost. In rev-vdW-DF2 it had the lowest surface energy of 6 endings with the film's own formula, of 6 low-index faces that aren't polar, each in its smallest cell. In rev-vdW-DF2's tests of this slab with Cl, CO and an adatom, a finer k-mesh than the energies' moved an energy of adsorption by up to 0.03 eV (1.4%), a wider cell (where the site was the same) by 0.010 eV (0.5%), and more held layers by 0.12 eV (6.2%), where the percentages are of those energies' mean size. Its low work function can bring the program's warning of density in the vacuum, but 7.5 Å more vacuum moved the energies of NH₃, NH₂ and Br by under 0.001 eV (0.1% of their binding). Vibrations are taken on a rigid slab, so by the reduced mass the stretch of a bond to one of its N, other than H's, can be a quarter or more too low.", "method": "Plane-wave PAW DFT. rev-vdW-DF2 made the structures and vibrations, from starts that learned potentials proposed, and r²SCAN+rVV10, optB88-vdW and RPBE are single points on those structures. optB88-vdW is close kin to rev-vdW-DF2, so their agreement shows little, and RPBE has no dispersion, so it binds large fragments too weakly. A star marks what is adsorbed. Each fragment is alone in its cell on a clean face, where a film that grows is crowded and rough. Energies are electronic, with no zero-point energy unless they say so. The slab is Ti60N60, with its lowest 60 atoms held, in a cell of 1.34 nm² by 25 Å, with a dipole correction. Its k-mesh is 2×2 shifted for structures and 2×2 shifted for energies, which are extrapolated from a Gaussian smearing of 0.2 eV. Each energy had a search for lower electronic states. rev-vdW-DF2's also tested for a magnet, and the other methods have spin only where it found one. Free molecules and solids were relaxed in rev-vdW-DF2 too, in cells and meshes of their own, and each method has one cutoff for them and the slab. Atoms count as bonded within 1.22 times the sum of their covalent radii plus 0.1 Å, and hollows of different stacking aren't told apart. Wavenumbers are with the slab held still, so by the reduced mass the stretch of a bond to one of its atoms is too low, by up to about half where that atom is much the lighter.", "search": "The learned potential PET-MAD relaxed 112 starts, which were made by docking it at random sites. It then tried 96 changes to the lowest. Another learned potential relaxed 144 more starts. DFT relaxed 3 of the proposed structures.", "known_errors": ["Against 9 binding energies of H, O and small molecules on Ru, Rh and Ir, derived from measurements, the mean absolute error was 0.33 eV (29% of the mean size) in rev-vdW-DF2, 0.49 (43%) in r²SCAN+rVV10, 0.33 (29%) in optB88-vdW and 0.29 (25%) in RPBE. In rev-vdW-DF2, all of them were too strong. RPBE's error is mostly that of NH₃ and two alkanes, which it binds too weakly or not at all. In rev-vdW-DF2, 7 differences between them of over 0.2 eV (0.61 on average) were 25% off, and 100% had the right sign. So rev-vdW-DF2 missed our pass mark (0.2 eV and 25%, with differences under 50% off and 85% right in sign). Trends between faces are barely tested. No measured case had a halogen, a precursor or a large ligand, or was on Mo or a compound.", "In all 26 whole reactions that were checked against tabulated enthalpies (of metal halides, carbonyls and RuO₄), all four methods put the way from the gaseous precursor to the film too far uphill, by a mean 1.6 to 1.9 eV a molecule (47% to 57% of the mean size). Their spread doesn't show this error, and how it's shared among the steps is unknown.", "A random 75 early fragments were searched again, about three times as hard and from another seed. In rev-vdW-DF2 that found a state over 0.1 eV lower (3% of a mean formation energy) in 6 of them, by at most 0.8 eV. The larger ones among them had had about 50 to 65 starts on PET-MAD, where later ones have 112."], "first_starts_that_became_something_else_on_PET-MAD": {"Ti(NH3)CpCl2* + Cl*": 13, "TiCpCl3* + NH3*": 1}, "formation_energy_eV": {"reaction": "Ti(solid) + 5 CH4(g) + 3 HCl(g) + NH3(g) → Ti(NH3)CpCl3* + 9 H2(g)", "r²SCAN+rVV10": -2.02, "optB88-vdW": -2.21, "RPBE": 1.12, "signs": "differ, but only by RPBE's"}, "in_rev-vdW-DF2": {"bonded": "Cl to 1 Ti (×3)", "bonds_to_the_slab_Å": {"Cl12–Ti(s)": [2.55], "Cl13–Ti(s)": [2.59], "Cl14–Ti(s)": [2.59]}, "own_bonds_Å": {"Ti1–C2": 2.3, "Ti1–C4": 2.35, "C2–C4": 1.42, "Ti1–C6": 2.4, "C4–C6": 1.42, "Ti1–C8": 2.37, "C6–C8": 1.41, "Ti1–C10": 2.32, "C2–C10": 1.43, "C8–C10": 1.42, "Ti1–Cl12": 2.44, "Ti1–Cl13": 2.48, "Ti1–Cl14": 2.48, "Ti1–N15": 2.25}, "bader_charge_e": -0.76, "bader_charges_e": {"Ti1": 1.69, "C2": -0.16, "C4": -0.13, "C6": -0.11, "C8": -0.12, "C10": -0.15, "Cl12": -0.69, "Cl13": -0.7, "Cl14": -0.7, "N15": -1.08}, "work_function_eV": {"clean": 3.18, "with_it": 3.28}, "d_band_centre_of_the_bonded_atoms_when_clean_eV": 0.79, "moment_of_the_cell_μB": 1.02, "largest_move_of_a_slab_atom_Å": 0.11, "wavenumbers_cm-1": "45 48 49 69 71 86 91 150 157 162 189 190 198 212 219 249 255 294 298 324 358 384 506 591 597 613 779 793 808 823 831 866 902 1007 1010 1056 1059 1124 1126 1252 1357 1367 1428 1430 1602 1607 3126 3138 3149 3155 3166 3211 3303 3431", "structure_Å": "Ti1 0.00 0.00 3.46; C2 1.07 0.24 5.48; H3 2.14 0.40 5.49; C4 0.08 1.25 5.44; H5 0.26 2.32 5.37; C6 -1.19 0.63 5.44; H7 -2.15 1.13 5.35; C8 -1.00 -0.77 5.47; H9 -1.78 -1.52 5.41; C10 0.40 -1.02 5.50; H11 0.86 -2.01 5.52; Cl12 -1.92 1.15 2.48; Cl13 1.34 1.87 2.54; Cl14 -1.01 -2.07 2.54; N15 1.86 -1.10 2.83; H16 2.45 -0.47 2.27; H17 2.45 -1.44 3.60; H18 1.59 -1.94 2.29; Ti(s) -1.64 0.99 -0.04; Ti(s) 1.27 1.71 -0.04; Ti(s) -0.91 -1.93 -0.05"}, "run_times": ["a search for a fragment's poses with the learned potential PET-MAD (138 atoms): 1,466 s on 16 vCPUs (Intel Xeon).", "relaxations with a learned potential, and not DFT (138 atoms): 13 s on one shared H100.", "rev-vdW-DF2 relaxation of a slab, 4 runs (120 to 138 atoms): 53 to 2,829 s each on 16 vCPUs (AMD EPYC, Intel Xeon).", "rev-vdW-DF2 single point on a slab, with a search for lower electronic states, 3 runs (120 to 138 atoms): 85 to 949 s each on 16 vCPUs (AMD EPYC, Intel Xeon).", "r²SCAN+rVV10 single point on a slab, with a search for lower electronic states, 2 runs (120 to 138 atoms): 297 to 910 s each on 16 vCPUs (Intel Xeon).", "optB88-vdW single point on a slab, with a search for lower electronic states, 2 runs (120 to 138 atoms): 63 to 558 s each on 16 vCPUs (AMD EPYC, Intel Xeon).", "RPBE single point on a slab, with a search for lower electronic states, 2 runs (120 to 138 atoms): 45 to 343 s each on 16 vCPUs (Intel Xeon).", "rev-vdW-DF2 force constants of an adsorbate by finite differences in the DFT code, 3 runs (138 atoms): 1,860 to 2,777 s each on 16 vCPUs (AMD EPYC, Intel Xeon)."]}